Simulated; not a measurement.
{"series": "Guests put into the same voids of amorphous Ti₃₈B₂₅N₃₇, in which only the guest changes", "guest": "Mo", "host": "amorphous Ti₃₈B₂₅N₃₇", "what": "One extra Mo atom, put in turn into each cell's roomiest void and the roomiest that lies 4.5 Å or more from that, and the lowest way that was found out of the place in which it comes to rest. That can be the site of a host atom, which it has pushed away. These are single hops, often uphill or with neighbours moving too, and not a path across the film.", "method": "Plane-wave PAW DFT in our DFT code, in neutral cells at the host's own lattice, with a Gaussian smearing of 0.1 eV and no vibrational terms. r²SCAN relaxed the atoms to about 0.025 eV/Å, and ran climbing-image elastic bands to 0.06, at the one k-point (¼, ¼, ¼) and without the program's default test that a top has only one unstable direction. Its energies are single points with a search for lower electronic states, on a shifted 2×2×2 mesh, with a smooth cutoff centred on 510 eV, and are extrapolated to no smearing. PBEsol and RPBE have the same structures, scaled to the host's volume in that functional, with no relaxation or search of their own, so a very low barrier can come out negative. They start from r²SCAN's state, or for a foreign guest from V to Ni afresh, with a moment on it.", "search": "The learned potential PET-MAD-S 1.6 let the guest fall, up to six times, to any lower state that it found within 2 Å or behind a barrier under 0.3 eV. It then pulled it in up to 16 directions until it rested in a well 2 Å or more away, and relaxed up to six of those paths. r²SCAN ran up to four of the lowest. From r²SCAN's start, another learned potential then made bands to up to 32 points around the guest, and r²SCAN ran up to three of the lowest. Where r²SCAN met a lower start, both searches proposed again from there, for up to six rounds in all. r²SCAN's lowest band from the last start that moves the guest 1.8 Å or more is given, with any that ends in a well preferred.", "definitions": "The solution energy is the cell's with the guest, less the host's and that of an atom of the guest's element. Where the host relaxed to a lower state once the guest was taken out, that state is the reference (host_settled_by_eV). The barrier is the path's top over its start, and the top over the element is the sum of those two. Any settling of the glass along the path counts in its top and end. An element's reference is its crystal, relaxed in each functional: body-centred cubic Mo. A rate is (kT/h) exp(−barrier/kT), with that prefactor assumed, for a guest that is already at the start. It ignores the hop back, and so is no rate of diffusion. Neighbours lie within 0.45 Å of the sum of the two covalent radii. Charges and volumes are Bader's, and are null where the program warned of unstable basins at or beside the guest, and for Be, whose charges proved erratic. Moments are Hirshfeld's, and in a host that is otherwise no magnet a small one on the cell alone may be an artefact. atoms_near lists those within 3.6 Å of the guest, by their x, y and z from it in Å. band is at the one k-point, and gives each image's distance of the guest from its start in Å, and its energy in eV. Of the other bands, an unfinished one was usually stopped as too high, so its top is no saddle, and one to no well ends under 0.05 eV below its top. band's_warnings are the program's own codes. estimated_change_at_a_relaxed_volume_eV comes from the pressures and the bulk modulus, and isn't included in any value.", "lab_check": "This missed its check. It rests on three loose measurements of Cu's activation energy, with a mark of 25% on average. The last probably includes the energy of solution, and our mean top over the element is 58% under it. We found no value that we could use for amorphous Ta–N, Ta–Si–N, Ti–Si–N, W–N or a carbide. In 32 scored cases in metallic glasses the same barrier was on average 53% off, and too low in all. So these single hops' barriers and rates shouldn't be taken for those of long-range diffusion. No solution energy was checked.", "known_errors": "Sites differ, so in nitrides and carbides a case's mean solution energy has a standard error of about 0.24 eV (34% of its typical size), and its mean barrier one of 0.23 eV (18%). In other hosts those are 0.16 eV (26%) and 0.18 eV (16%). A missed path leaves a barrier too high, and a missed site leaves a solution energy too high and usually its barrier too low. A settling of the glass that no run exposed counts as binding, and leaves a solution energy too low. The later rounds of the search lowered the first round's top by over 0.1 eV in 161 of 791 voids. In 5% of hops the motion across the top is chiefly the host's, so the barrier of the guest's own step may differ. In 15 cases, a search twice as hard from another seed moved 90 solution energies by a mean of 0.24 eV (31% of their mean size): 22 down and 14 up by over 0.1 eV, and at worst by 2.0. It moved 88 barriers by a mean of 0.29 eV (22% of their mean size): 22 down and 24 up by over 0.1 eV, and at worst by 2.5. It moved those 15 cases' mean barriers by a mean of 0.16 eV (12% of their mean size). Going from the one k-point to the mesh moved 1309 barriers of voids and vacancies by a mean of 0.05 eV (5% of their mean size), and a 3×3×3 mesh then moved 16 voids' barriers by a mean of 0.02 eV (1% of their mean size). VASP's r²SCAN, on the same structures, differed from 23 barriers by a mean of 0.005 eV (0.5% of their mean size). The test of a top's order left 13 voids' barriers unchanged, 12 of them in metallic glasses. Three more, in trial cells of nitrides, gave no comparison, as the repeat found a lower start. No larger cell was tried.", "the_host": {"cells": "3 periodic cells with no surface, chosen from four or five for a low energy and no strong Bragg peak, though so small a cell can be partly ordered or demixed. Learned potentials quenched them from the melt (NEP89, under 1 GPa, at about 7 and 8 K/ps; PET-MAD-S 1.6 at about 300 K/ps), with springs to keep hot anions from pairing. The learned PET-MAD-S 1.6 annealed each briefly and kept whichever of 400 or more local disturbances, swaps of unlike atoms among them, lowered it, and r²SCAN relaxed it to about zero stress. Such a glass can still settle further, and a deposited film can be more porous, less pure or crystalline.", "atoms_in_a_cell": {"B": 30, "N": 45, "Ti": 45}, "in_r²SCAN_without_spin": {"density_g_cm3": 4.27, "one_cell's_rough_bulk_modulus_GPa": 180, "states_at_the_Fermi_level_per_eV_and_atom": 0.31, "mean_Bader_charges_e": {"B": 0.27, "N": -1.88, "Ti": 1.7}}}, "over_the_voids": {"solution_energy_eV": {"count": 6, "mean": {"r²SCAN": 0.38, "RPBE": 0.46}, "r²SCAN's_range": [-0.54], "r²SCAN's_standard_error": 0.35, "methods'_agreement_beyond_0.05_eV": {"on_each_member's_sign": {"agree": 2, "disagree": 3, "too_close_to_tell": 1}, "on_each_pair's_order": {"agree": 13, "disagree": 1, "too_close_to_tell": 1}}}, "barrier_eV": {"count": 6, "mean": {"r²SCAN": 2.33, "PBEsol": 2.43, "RPBE": 2.15}, "r²SCAN's_range": [3.96], "r²SCAN's_standard_error": 0.36, "methods'_agreement_beyond_0.05_eV": {"on_each_member's_sign": {"agree": 6, "disagree": 0}, "on_each_pair's_order": {"agree": 13, "disagree": 1, "too_close_to_tell": 1}}}, "top_over_the_element_eV": {"count": 6, "mean": {"r²SCAN": 2.71, "PBEsol": 2.29, "RPBE": 2.61}, "r²SCAN's_range": [2.03], "r²SCAN's_standard_error": 0.25, "methods'_agreement_beyond_0.05_eV": {"on_each_member's_sign": {"agree": 6, "disagree": 0}, "on_each_pair's_order": {"agree": 15, "disagree": 0}}}}, "voids": [{"cell": 1, "solution_energy_eV": {"r²SCAN": 0.42, "PBEsol": -0.17, "RPBE": 0.51}, "barrier_eV": {"r²SCAN": 2.26, "PBEsol": 2.37, "RPBE": 2.0}, "top_over_the_element_eV": {"r²SCAN": 2.67, "PBEsol": 2.2, "RPBE": 2.51}, "end_over_start_eV": {"r²SCAN": 0.68, "PBEsol": 1.15, "RPBE": 0.52}, "log10_of_the_hop's_rate_per_s": {"100 °C": {"r²SCAN": -17.6, "PBEsol": -19.1, "RPBE": -14.1, "spread": 5.0}, "400 °C": {"r²SCAN": -3.7, "PBEsol": -4.6, "RPBE": -1.8, "spread": 2.8}}, "in_r²SCAN": {"start's_distance_from_the_void_Å": 1.0, "at_the_start": {"neighbours": {"B": {"count": 2, "shortest_Å": 2.21, "mean_Å": 2.3}, "N": {"count": 4, "shortest_Å": 2.09, "mean_Å": 2.18}, "Ti": {"count": 8, "shortest_Å": 2.57, "mean_Å": 2.95}}, "charge_e": 0.81, "volume_Å³": 15.2, "moment_μB": 0.0, "atoms_near": "N -0.94 -1.84 -0.31; N 1.23 1.79 -0.06; N -1.90 0.89 -0.69; B -0.95 -1.63 1.16; N 1.74 -1.32 0.47; B -1.03 -0.06 2.15; Ti -0.54 2.23 -1.16; Ti 2.56 0.48 0.46; Ti -2.70 -0.44 0.46; Ti 1.08 -1.07 2.34; Ti 0.60 2.04 1.97; Ti 0.62 -3.12 0.43; Ti -0.45 -2.37 -2.19; N 2.05 0.64 2.49; Ti 0.06 0.23 -3.44; N 1.23 -1.37 -2.93; B 1.54 3.10 -0.64; N -1.56 -1.00 -3.02"}, "host_atoms_displaced_over_1_Å_at_the_start": {}, "rise_in_the_cell's_pressure_on_insertion_GPa": 0.5, "estimated_change_at_a_relaxed_volume_eV": {"solution_energy": -0.01, "barrier": -0.07}, "at_the_top": {"neighbours": {"B": {"count": 2, "shortest_Å": 2.18, "mean_Å": 2.24}, "N": {"count": 5, "shortest_Å": 2.13, "mean_Å": 2.4}, "Ti": {"count": 5, "shortest_Å": 2.47, "mean_Å": 2.65}}, "charge_e": 0.76, "volume_Å³": 15.0, "moment_μB": 0.0}, "moving_most_across_the_top": "the guest", "at_the_end": {"neighbours": {"B": {"count": 3, "shortest_Å": 2.2, "mean_Å": 2.28}, "N": {"count": 2, "shortest_Å": 2.09, "mean_Å": 2.09}, "Ti": {"count": 8, "shortest_Å": 2.55, "mean_Å": 2.92}}, "charge_e": 0.15, "volume_Å³": 16.7, "moment_μB": 0.0}, "jump_Å": 2.66, "neighbours_left_behind": 9, "other_atoms_that_moved_over_1_Å": ["B 1.0"], "band": [[0.0, 0.0], [0.1, 0.55], [0.8, 2.23], [1.1, 2.12], [1.4, 1.87], [1.6, 1.89], [2.0, 2.02], [2.4, 1.15], [2.7, 0.73]], "other_bands'_tops_eV": ["2.23", "2.28", "2.79 (unfinished)", "2.90 (unfinished)", "2.91 (unfinished)"], "moved_with_spin": false, "rise_in_the_cell's_pressure_from_start_to_top_GPa": 1.33}}, {"cell": 1, "solution_energy_eV": {"r²SCAN": 0.24, "PBEsol": -0.17, "RPBE": 0.33}, "barrier_eV": {"r²SCAN": 1.79, "PBEsol": 1.7, "RPBE": 1.73}, "top_over_the_element_eV": {"r²SCAN": 2.03, "PBEsol": 1.53, "RPBE": 2.07}, "end_over_start_eV": {"r²SCAN": 0.98, "PBEsol": 0.88, "RPBE": 0.95}, "log10_of_the_hop's_rate_per_s": {"100 °C": {"r²SCAN": -11.3, "PBEsol": -10.0, "RPBE": -10.5, "spread": 1.3}, "400 °C": {"r²SCAN": -0.3, "PBEsol": 0.4, "RPBE": 0.2, "spread": 0.7}}, "in_r²SCAN": {"start's_distance_from_the_void_Å": 0.6, "at_the_start": {"neighbours": {"B": {"count": 3, "shortest_Å": 2.27, "mean_Å": 2.28}, "N": {"count": 3, "shortest_Å": 2.12, "mean_Å": 2.24}, "Ti": {"count": 8, "shortest_Å": 2.65, "mean_Å": 2.93}}, "charge_e": 0.55, "volume_Å³": 16.1, "moment_μB": 0.0}, "host_atoms_displaced_over_1_Å_at_the_start": {}, "rise_in_the_cell's_pressure_on_insertion_GPa": 0.57, "estimated_change_at_a_relaxed_volume_eV": {"solution_energy": -0.01, "barrier": 0.0}, "at_the_top": {"neighbours": {"B": {"count": 3, "shortest_Å": 2.39, "mean_Å": 2.54}, "N": {"count": 4, "shortest_Å": 2.04, "mean_Å": 2.31}, "Ti": {"count": 4, "shortest_Å": 2.52, "mean_Å": 2.69}}, "charge_e": 0.86, "volume_Å³": 15.6, "moment_μB": 0.0, "atoms_near": "N -0.97 -1.80 -0.01; N -0.14 2.31 0.14; N 1.74 -0.30 1.54; B 1.47 -0.54 -1.80; B -1.41 1.92 -0.49; Ti 0.74 1.46 1.91; N -0.98 0.39 2.30; Ti 0.46 1.46 -2.02; Ti -0.17 -2.03 -1.88; B -2.06 -1.66 0.96; N -2.55 1.31 0.21; Ti 0.22 -1.78 2.33; B 2.75 0.63 -1.56; B -1.76 -0.83 2.63; B 2.06 -2.20 -1.79; N -1.62 2.50 -1.90; B 0.52 -0.58 -3.45"}, "moving_most_across_the_top": "the guest", "at_the_end": {"neighbours": {"B": {"count": 3, "shortest_Å": 2.21, "mean_Å": 2.38}, "N": {"count": 4, "shortest_Å": 2.0, "mean_Å": 2.15}, "Ti": {"count": 6, "shortest_Å": 2.58, "mean_Å": 2.99}}, "charge_e": 0.76, "volume_Å³": 17.2, "moment_μB": 0.0, "cell's_moment_μB": 0.4}, "jump_Å": 2.46, "neighbours_left_behind": 9, "other_atoms_that_moved_over_1_Å": [], "band": [[0.0, 0.0], [0.0, 0.67], [0.1, 0.65], [0.0, 0.03], [0.3, 0.16], [0.4, 0.29], [0.8, 1.19], [1.6, 1.83], [2.2, 1.34], [2.5, 0.98]], "other_bands'_tops_eV": ["1.83", "1.83", "2.48 (unfinished)"], "moved_with_spin": false, "rise_in_the_cell's_pressure_from_start_to_top_GPa": -0.12}}, {"cell": 2, "solution_energy_eV": {"PBEsol": 1.46, "RPBE": 2.07}, "barrier_eV": {"PBEsol": 1.86, "RPBE": 1.39}, "top_over_the_element_eV": {"PBEsol": 3.32, "RPBE": 3.46}, "end_over_start_eV": {"PBEsol": 1.09, "RPBE": 0.92}, "log10_of_the_hop's_rate_per_s": {"100 °C": {"r²SCAN": -7.4, "PBEsol": -12.2, "RPBE": -5.9, "spread": 6.3}, "400 °C": {"r²SCAN": 1.9, "PBEsol": -0.8, "RPBE": 2.7, "spread": 3.5}}, "in_r²SCAN": {"start's_distance_from_the_void_Å": 0.6, "at_the_start": {"neighbours": {"B": {"count": 1, "shortest_Å": 2.35, "mean_Å": 2.35}, "N": {"count": 4, "shortest_Å": 2.14, "mean_Å": 2.19}, "Ti": {"count": 8, "shortest_Å": 2.52, "mean_Å": 2.86}}, "charge_e": 0.49, "volume_Å³": 16.0, "moment_μB": 0.0, "atoms_near": "N 1.89 0.07 1.01; N -0.73 0.38 -2.02; N -1.89 -0.81 0.74; N -0.49 0.86 2.04; B -1.14 -0.46 2.00; Ti -0.31 -2.42 0.63; Ti 1.10 1.96 1.35; Ti -0.26 2.32 -1.34; Ti -2.57 1.12 0.53; Ti -2.40 -0.99 -1.31; N 1.68 2.42 -0.46; Ti 1.05 -0.59 2.78; B -0.65 -0.88 -2.85; Ti 2.02 -1.63 -1.62; Ti 3.07 0.85 -0.42; N -1.65 2.89 0.28; N 1.31 -3.18 -0.37; N 0.60 -1.61 -3.08; N 2.67 0.09 -2.33; N -1.70 -3.06 -0.77; B -0.72 -1.76 3.05"}, "host_atoms_displaced_over_1_Å_at_the_start": {}, "rise_in_the_cell's_pressure_on_insertion_GPa": 0.72, "estimated_change_at_a_relaxed_volume_eV": {"solution_energy": -0.01, "barrier": -0.08}, "at_the_top": {"neighbours": {"B": {"count": 2, "shortest_Å": 2.34, "mean_Å": 2.36}, "N": {"count": 3, "shortest_Å": 2.1, "mean_Å": 2.33}, "Ti": {"count": 7, "shortest_Å": 2.39, "mean_Å": 2.9}}, "charge_e": 0.08, "volume_Å³": 18.1, "moment_μB": 0.0, "cell's_moment_μB": 0.5, "atoms_near": "N 0.45 0.85 -1.87; N -1.47 -0.13 1.60; B 0.21 -0.57 -2.26; Ti -2.05 -0.68 -1.02; B -0.18 -0.18 2.37; Ti -1.81 1.55 0.70; Ti 0.75 -2.15 1.25; N -0.82 -2.57 -0.06; Ti 0.64 2.59 -0.83; N 0.48 1.06 2.80; N 1.37 -1.45 -2.59; N 2.84 0.23 1.63; Ti 1.89 1.99 1.82; Ti 0.06 -2.83 -1.83; Ti 2.85 -1.35 -1.24; N -3.23 0.96 -0.57; N -0.80 3.25 0.71; N 2.34 -2.61 0.23"}, "moving_most_across_the_top": "the guest", "at_the_end": {"neighbours": {"B": {"count": 4, "shortest_Å": 2.22, "mean_Å": 2.37}, "N": {"count": 4, "shortest_Å": 2.18, "mean_Å": 2.25}, "Ti": {"count": 7, "shortest_Å": 2.75, "mean_Å": 3.11}}, "charge_e": 0.97, "volume_Å³": 15.2, "moment_μB": 0.0}, "jump_Å": 2.74, "neighbours_left_behind": 8, "other_atoms_that_moved_over_1_Å": ["Ti 2.6", "N 1.2"], "band": [[0.0, 0.0], [0.1, 0.24], [0.6, 0.92], [1.0, 1.39], [1.4, 1.19], [1.7, 0.88], [1.8, 0.65], [1.9, 0.26], [2.2, 1.02], [2.6, 1.15], [2.7, 1.08]], "band's_warnings": ["neb_end_point"], "other_bands'_tops_eV": ["1.53", "2.02 (unfinished)", "2.03 (unfinished)", "2.21 (unfinished)"], "moved_with_spin": false, "rise_in_the_cell's_pressure_from_start_to_top_GPa": 1.32}}, {"cell": 2, "solution_energy_eV": {"r²SCAN": 0.34, "PBEsol": -0.27, "RPBE": 0.36}, "barrier_eV": {"r²SCAN": 1.92, "PBEsol": 2.03, "RPBE": 1.76}, "top_over_the_element_eV": {"r²SCAN": 2.26, "PBEsol": 1.76, "RPBE": 2.12}, "end_over_start_eV": {"r²SCAN": 0.01, "PBEsol": 0.05, "RPBE": -0.08}, "log10_of_the_hop's_rate_per_s": {"100 °C": {"r²SCAN": -13.0, "PBEsol": -14.5, "RPBE": -10.9, "spread": 3.6}, "400 °C": {"r²SCAN": -1.2, "PBEsol": -2.0, "RPBE": 0.0, "spread": 2.0}}, "in_r²SCAN": {"start's_distance_from_the_void_Å": 0.2, "at_the_start": {"neighbours": {"B": {"count": 2, "shortest_Å": 2.26, "mean_Å": 2.44}, "N": {"count": 5, "shortest_Å": 2.06, "mean_Å": 2.21}, "Ti": {"count": 7, "shortest_Å": 2.58, "mean_Å": 2.93}}, "charge_e": 1.09, "volume_Å³": 13.2, "moment_μB": 0.0, "atoms_near": "N 1.29 -0.78 1.40; N 1.68 0.77 -0.96; N -1.65 0.15 1.40; N -1.58 0.81 -1.35; B -1.22 -0.55 -1.83; N 0.85 2.15 1.00; Ti 0.13 0.53 2.52; B 2.06 1.59 0.22; Ti 1.41 -0.66 -2.27; Ti 1.15 -2.50 0.40; Ti -2.75 -0.77 -0.10; Ti -0.86 2.68 -0.85; B -1.05 -2.70 0.62; B -1.81 -0.92 2.44; Ti -0.93 -2.68 -1.63; Ti 3.30 -0.49 -0.12; N 1.19 -2.67 -1.73; B -0.90 -2.40 2.26; N 3.16 1.07 1.15"}, "host_atoms_displaced_over_1_Å_at_the_start": {}, "rise_in_the_cell's_pressure_on_insertion_GPa": 0.94, "estimated_change_at_a_relaxed_volume_eV": {"solution_energy": -0.02, "barrier": -0.05}, "at_the_top": {"neighbours": {"B": {"count": 3, "shortest_Å": 2.24, "mean_Å": 2.44}, "N": {"count": 4, "shortest_Å": 1.99, "mean_Å": 2.34}, "Ti": {"count": 7, "shortest_Å": 2.6, "mean_Å": 3.0}}, "charge_e": 1.09, "volume_Å³": 14.3, "moment_μB": 0.0, "atoms_near": "N 1.08 0.43 1.61; B -1.48 -1.62 0.44; N 0.75 -1.36 -1.70; B -1.32 0.78 -1.72; N 1.41 1.90 -0.80; N -1.81 1.33 1.30; Ti 1.07 0.68 -2.27; Ti -1.38 -1.52 -1.78; B -1.43 -1.19 2.06; Ti 0.57 -1.08 2.73; Ti -2.96 0.48 -0.18; Ti -0.17 1.88 2.36; Ti 3.03 0.76 -0.08; N -2.02 2.06 -1.41; B -2.15 0.32 2.37; B 1.74 2.79 0.29; B -1.00 0.14 -3.40; B -3.00 -1.89 -0.22; Ti 2.66 -1.76 -1.58"}, "moving_most_across_the_top": "the guest", "at_the_end": {"neighbours": {"B": {"count": 4, "shortest_Å": 2.21, "mean_Å": 2.46}, "N": {"count": 3, "shortest_Å": 2.09, "mean_Å": 2.13}, "Ti": {"count": 7, "shortest_Å": 2.8, "mean_Å": 3.03}}, "charge_e": 1.04, "volume_Å³": 14.4, "moment_μB": 0.0}, "jump_Å": 2.73, "neighbours_left_behind": 9, "other_atoms_that_moved_over_1_Å": ["Ti 2.7"], "band": [[0.0, 0.0], [0.1, 0.59], [0.2, 1.43], [0.3, 1.53], [0.4, 1.3], [0.7, 1.49], [1.1, 1.71], [1.3, 1.84], [1.9, 1.42], [2.5, 0.32], [2.7, -0.01]], "other_bands'_tops_eV": ["1.95", "3.44 (unfinished)", "4.42 (unfinished)", "4.53 (unfinished)"], "moved_with_spin": false, "rise_in_the_cell's_pressure_from_start_to_top_GPa": 0.87}}, {"cell": 3, "solution_energy_eV": {"r²SCAN": -0.54, "PBEsol": -0.93, "RPBE": -0.53}, "barrier_eV": {"r²SCAN": 3.96, "PBEsol": 3.93, "RPBE": 3.82}, "top_over_the_element_eV": {"r²SCAN": 3.42, "PBEsol": 3.0, "RPBE": 3.29}, "end_over_start_eV": {"r²SCAN": 2.08, "PBEsol": 2.18, "RPBE": 2.12}, "log10_of_the_hop's_rate_per_s": {"100 °C": {"r²SCAN": -40.6, "PBEsol": -40.2, "RPBE": -38.7, "spread": 1.9}, "400 °C": {"r²SCAN": -16.5, "PBEsol": -16.3, "RPBE": -15.5, "spread": 1.0}}, "in_r²SCAN": {"start's_distance_from_the_void_Å": 0.2, "at_the_start": {"neighbours": {"B": {"count": 4, "shortest_Å": 2.1, "mean_Å": 2.24}, "N": {"count": 3, "shortest_Å": 2.11, "mean_Å": 2.15}, "Ti": {"count": 7, "shortest_Å": 2.74, "mean_Å": 2.87}}, "charge_e": 0.89, "volume_Å³": 12.6, "moment_μB": 0.0, "cell's_moment_μB": 0.6}, "host_atoms_displaced_over_1_Å_at_the_start": {"N": 2}, "rise_in_the_cell's_pressure_on_insertion_GPa": 1.41, "estimated_change_at_a_relaxed_volume_eV": {"solution_energy": -0.04, "barrier": -0.11}, "at_the_top": {"neighbours": {"B": {"count": 4, "shortest_Å": 2.1, "mean_Å": 2.47}, "N": {"count": 3, "shortest_Å": 2.04, "mean_Å": 2.14}, "Ti": {"count": 6, "shortest_Å": 2.66, "mean_Å": 2.93}}, "charge_e": 0.87, "volume_Å³": 15.3, "moment_μB": 0.6, "cell's_moment_μB": 0.2, "moment's_size_in_each_method_μB": {"r²SCAN": 0.6, "PBEsol": 0.0, "RPBE": 0.2}}, "moving_most_across_the_top": "the guest", "at_the_end": {"neighbours": {"B": {"count": 3, "shortest_Å": 2.26, "mean_Å": 2.42}, "N": {"count": 3, "shortest_Å": 2.15, "mean_Å": 2.29}, "Ti": {"count": 8, "shortest_Å": 2.5, "mean_Å": 2.9}}, "charge_e": 0.46, "volume_Å³": 15.9, "moment_μB": 0.0, "cell's_moment_μB": 0.6}, "jump_Å": 2.95, "neighbours_left_behind": 9, "other_atoms_that_moved_over_1_Å": ["Ti 2.2"], "band": [[0.0, 0.0], [0.1, 0.83], [0.1, 1.23], [0.4, 2.15], [1.6, 4.01], [2.2, 3.59], [2.5, 3.24], [3.0, 2.16], [2.9, 2.31], [2.9, 2.31], [3.0, 2.14]], "band's_warnings": ["neb_end_point"], "other_bands'_tops_eV": ["4.20", "4.78 (unfinished)", "5.15 (unfinished)", "5.17 (unfinished)", "4.66 (unfinished)"], "moved_with_spin": false, "rise_in_the_cell's_pressure_from_start_to_top_GPa": 1.22}}, {"cell": 3, "took_the_site_of_a_host_atom": "B", "doubts": ["Some of these results are doubtful; see the notes after them."], "solution_energy_eV": {"PBEsol": -0.74, "RPBE": 0.03}, "barrier_eV": {"r²SCAN": 2.54, "PBEsol": 2.7, "RPBE": 2.22}, "top_over_the_element_eV": {"PBEsol": 1.96, "RPBE": 2.25}, "end_over_start_eV": {"r²SCAN": 2.39, "PBEsol": 2.5, "RPBE": 2.1}, "log10_of_the_hop's_rate_per_s": {"100 °C": {"r²SCAN": -21.4, "PBEsol": -23.6, "RPBE": -17.1, "spread": 6.5}, "400 °C": {"r²SCAN": -5.9, "PBEsol": -7.1, "RPBE": -3.5, "spread": 3.6}}, "host_settled_by_eV": {"r²SCAN": 0.51}, "in_r²SCAN": {"start's_distance_from_the_void_Å": 2.9, "at_the_start": {"neighbours": {"B": {"count": 3, "shortest_Å": 2.33, "mean_Å": 2.43}, "N": {"count": 4, "shortest_Å": 2.04, "mean_Å": 2.2}, "Ti": {"count": 5, "shortest_Å": 2.71, "mean_Å": 2.84}}, "charge_e": 1.03, "volume_Å³": 14.1, "moment_μB": 0.0, "atoms_near": "N -1.01 -1.07 -1.41; N 0.21 0.27 2.15; N -2.20 0.33 0.51; N 2.26 0.30 0.24; B -0.07 1.91 -1.34; B 0.39 -1.18 -2.02; B 0.29 1.76 1.86; Ti 2.00 0.54 -1.75; Ti -1.53 -0.97 2.11; Ti -1.61 2.29 0.43; Ti 2.03 -0.92 1.83; B 2.35 1.76 0.36; Ti -2.35 0.47 -1.78; N 1.67 -2.46 0.93; B -3.04 -0.83 0.39; N 1.62 2.38 1.46; N 0.84 -0.23 -3.12; N -0.16 3.30 -0.77; N -0.70 -3.49 0.15; B 0.22 -0.31 3.57"}, "host_atoms_displaced_over_1_Å_at_the_start": {"B": 2, "N": 2, "Ti": 2}, "rise_in_the_cell's_pressure_on_insertion_GPa": 0.31, "estimated_change_at_a_relaxed_volume_eV": {"solution_energy": 0.01, "barrier": -0.05}, "at_the_top": {"neighbours": {"B": {"count": 2, "shortest_Å": 2.37, "mean_Å": 2.38}, "N": {"count": 4, "shortest_Å": 2.03, "mean_Å": 2.13}, "Ti": {"count": 6, "shortest_Å": 2.49, "mean_Å": 2.85}}, "charge_e": 0.83, "volume_Å³": 15.0, "moment_μB": 0.0, "atoms_near": "N -0.90 0.78 -1.65; N 1.95 -0.33 0.62; N -1.42 -1.57 -0.10; N -0.60 -0.73 2.11; B -1.75 -0.99 1.26; B 0.56 0.66 -2.22; Ti 1.71 -1.34 -1.22; Ti -1.22 1.34 1.79; Ti 1.07 -1.99 1.62; Ti -2.68 -0.38 -1.04; Ti 2.14 1.25 1.61; N 0.67 -0.71 -2.94; N 0.47 2.51 2.04; B -2.96 1.53 0.11; N -2.12 2.64 0.36; Ti -0.67 -3.35 -0.53; N 2.61 2.44 0.11"}, "moving_most_across_the_top": "N, 2.1 Å from the guest", "at_the_end": {"neighbours": {"B": {"count": 2, "shortest_Å": 2.35, "mean_Å": 2.37}, "N": {"count": 4, "shortest_Å": 2.05, "mean_Å": 2.14}, "Ti": {"count": 6, "shortest_Å": 2.49, "mean_Å": 2.84}}, "charge_e": 0.78, "volume_Å³": 15.4, "moment_μB": 0.0, "cell's_moment_μB": 0.3}, "jump_Å": 2.21, "neighbours_left_behind": 8, "other_atoms_that_moved_over_1_Å": ["N 1.1"], "band": [[0.0, 0.0], [0.2, 0.16], [0.7, 0.48], [1.1, 0.98], [1.5, 1.36], [1.7, 1.4], [1.9, 2.03], [2.1, 2.4], [2.2, 2.26]], "other_bands'_tops_eV": ["2.40", "3.15 (unfinished)", "3.19 (unfinished)", "3.28 (unfinished)"], "moved_with_spin": false, "rise_in_the_cell's_pressure_from_start_to_top_GPa": 2.1}, "notes_on_the_results": {"doubts": ["The host settled by 0.5 eV around this guest, so its cell is no longer quite the one that other guests met."]}}], "run_times": ["a search for paths on the learned potential PET-MAD-S 1.6 (121 atoms): 5,634 s on 16 vCPUs (Intel Xeon).", "r²SCAN relaxations and elastic bands in our DFT code, for a guest in a void, 13 runs (121 atoms): 41 to 102 s each on one H200.", "searches for saddles and their ends with a learned potential, and not DFT, 6 runs (121 atoms): 44 to 93 s each on one shared H100.", "searches for lower electronic states, and single points in r²SCAN, PBEsol and RPBE, in our DFT code, 9 runs (120 to 121 atoms): 26 to 135 s each on one H200.", "a search for paths on the learned potential PET-MAD-S 1.6 (121 atoms): 1,351 s on 4 vCPUs (AMD EPYC).", "r²SCAN relaxation of an element's crystal in our DFT code (1 atoms): 9 s on 8 vCPUs (AMD EPYC).", "PBEsol relaxation of an element's crystal in our DFT code (1 atoms): 7 s on 8 vCPUs (AMD EPYC).", "RPBE relaxation of an element's crystal in our DFT code (1 atoms): 6 s on 8 vCPUs (AMD EPYC).", "searches for lower electronic states, and single points in r²SCAN, PBEsol and RPBE, in our DFT code (120 atoms): 36 s on one H100."]}